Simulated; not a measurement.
{"formula": "Cd3MnI8", "space_group": "R-3m", "property": "altermagnetism and spin splitting", "method": {"name": "r²SCAN+U+rVV10 (U = 1.7 eV on Mn)", "program": "dft", "known_error": "Its classing of a given order agreed with a second analysis for all 137 antiferromagnets in our tests, so it is as sure as the calculated order and structure."}, "notes": ["The values leave out spin–orbit coupling.", "The remaining notes are on the crystal's structure and ground state.", "In our tests on five chlorides and bromides, the gap in r²SCAN with a U was up to 1.5 eV too narrow.", "With spin–orbit coupling a gap in r²SCAN+U+rVV10 is usually too narrow, so it needn't be nearer the real one than the gap without.", "r²SCAN+U+rVV10 can choose the wrong magnetic order, or give one to a crystal that really has none."], "caution": "The crystal's structure or ground state is in some doubt; see the notes after the results.", "structure": {"cell": {"a": 8.446, "c": 20.702}, "sites": [["Cd", "9d", 0.5, 0, 0.5], ["Mn", "3b", 0, 0, 0.5], ["I", "6c", 0, 0, 0.2497], ["I", "18h", 0.1634, 0.8366, 0.5822]], "relaxed_in": "r²SCAN+U+rVV10 (U = 1.7 eV on Mn)", "starting_structure": "a calculated one from the Alexandria database"}, "values": {"is_altermagnet": false, "largest_spin_moment_within_a_sphere_μB": 4.64}, "ground_state": {"method": "r²SCAN+U+rVV10", "program": "dft", "energy_above_hull_meV_per_atom": 3, "magnetic_order": "antiferromagnetic"}, "notes_on_the_results": {"notes": ["In the calculated order, spins are opposed in 2/3 of the Mn–Mn pairs at 8.45 Å and in none at 11.95 Å. The real crystal's pattern can be another.", "It isn't an altermagnet, since a translation takes one spin's atoms to the other's, which makes the two spins' bands the same at every k-point. None of the orders that were searched is one.", "The remaining notes are on the crystal's structure and ground state.", "The crystal's relaxation began in space group C2/m with 12 atoms in the primitive cell, and ended within 0.03 Å of the higher symmetry of space group R-3m.", "The spins lie 8.4 Å or more apart and hardly couple, so they would be paramagnetic at all but the lowest temperatures.", "The ground state's band edges weren't searched for again with spin–orbit coupling, so its gap with that may be too wide."]}}